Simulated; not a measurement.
{"formula": "Rb3PaGe2Te6", "space_group": "C2/m", "property": "Bader charges", "method": {"name": "r²SCAN+rVV10, with Bader's analysis of the density", "program": "our DFT code", "known_error": "In our tests on over 100 crystals, our DFT code's and VASP's mean charges of an element differed by 0.01 e in the median, and by about 0.3 e at most, in perchlorates, where our DFT code's match a calculation with all the electrons."}, "notes": ["A Bader charge is not an oxidation state: in a salt it's usually smaller, and in an alloy it also counts how the atoms share the space.", "Our own script averages the atoms' charges, and gives any maximum of the density on a bond between two like atoms of a non-metal or metalloid to those atoms.", "The values leave out spin–orbit coupling.", "The remaining notes are on the crystal's structure and ground state.", "Few compounds of Pa have been made, so a missing competing phase is likelier than usual.", "Without spin–orbit coupling, a narrow gap in r²SCAN+rVV10 of a compound of Sb, Te, Hg or Tl can be too wide as well as too narrow.", "With spin–orbit coupling a gap in r²SCAN+rVV10 is usually too narrow, so it needn't be nearer the real one than the gap without."], "structure": {"cell": {"a": 7.719, "b": 13.364, "c": 8.687, "beta": 107.19}, "sites": [["Rb", "2a", 0, 0, 0], ["Rb", "4g", 0, 0.3311, 0], ["Pa", "2d", 0, 0.5, 0.5], ["Ge", "4h", 0, 0.1662, 0.5], ["Te", "4i", 0.2328, 0, 0.6925], ["Te", "8j", 0.2295, 0.3342, 0.6916]], "relaxed_in": "r²SCAN+rVV10", "starting_structure": "a calculated one from the Alexandria database"}, "values": {"mean_charges_e": {"Rb": 0.77, "Pa": 1.9, "Ge": 0.55, "Te": -0.88}, "mean_basin_volumes_Å3": {"Rb": 30.0, "Pa": 22.6, "Ge": 20.9, "Te": 45.6}}, "ground_state": {"method": "r²SCAN+rVV10", "program": "our DFT code", "energy_above_hull_meV_per_atom": 37, "magnetic_order": "none"}, "run_times": {"this_property": ["Our DFT code, r²SCAN+rVV10 single point with Bader charges (12 atoms, 100 k-points): 14 s on 16 vCPUs (AMD EPYC)."]}}